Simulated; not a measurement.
{"formula": "YbAlAsO", "space_group": "Pmc2_1", "property": "a calculation that gave no result", "of": {"calculation": "an absorption spectrum with spin–orbit coupling", "settings": {"gap": "HSE06", "wavelength": 589, "thickness": 500}}, "method": {"name": "an absorption spectrum with spin–orbit coupling, for the crystal as relaxed in r²SCAN", "program": "dft"}, "notes": ["The remaining notes are on the crystal's structure and ground state.", "r²SCAN binds trivalent Yb too weakly, by about 0.6 eV for each Yb atom beyond its usual error, and divalent YbCl₂ by 0.4, in our tests against measurement. It also puts Yb's filled 4f levels too high, which narrows the gap of a compound of divalent Yb or closes it.", "The ground state's two gaps alone don't show whether spin–orbit coupling has inverted the bands.", "With spin–orbit coupling a gap in r²SCAN is usually too narrow, unless the bands are inverted, so it needn't be nearer the real one than the gap without."], "caution": "The crystal's structure or ground state is in some doubt; see the notes after the results.", "structure": {"cell": {"a": 4.132, "b": 6.661, "c": 5.725}, "sites": [["Yb", "2a", 0, 0.2204, 0], ["Al", "2b", 0.5, 0.3867, 0.3863], ["As", "2a", 0, 0.2191, 0.5023], ["O", "2b", 0.5, 0.3853, 0.0619]], "relaxed_in": "r²SCAN", "starting_structure": "a calculated one from the Open Quantum Materials Database"}, "ground_state": {"method": "r²SCAN", "program": "dft", "energy_above_hull_meV_per_atom": 157, "magnetic_order": "none"}, "notes_on_the_results": {"notes": ["With spin–orbit coupling r²SCAN's bands have no gap, against 0.16 eV without it, and a metal's spectrum with the coupling hasn't been set up here.", "The remaining notes are on the crystal's structure and ground state.", "In r²SCAN, a gap as narrow as this crystal's is often half the real one, or less."]}, "run_times": {"this_calculation": ["r²SCAN single point (8 atoms, 60 k-points): 11 s on 4 vCPUs (Intel Xeon).", "r²SCAN+SOC single point with band energies (8 atoms, 90 k-points, with a search for the band edges over many further k-points): 18 s on 16 vCPUs (Intel Xeon).", "Together these used 5.5 vCPU-minutes."]}}